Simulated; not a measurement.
{"reaction": "[Pd(H₂O)₄]²⁺ + NO₃⁻ ⇌ [Pd(NO₃)(H₂O)₃]⁺ + H₂O", "what": "Binding of NO₃⁻, to give Pd(II) with 1 × nitrate, at a net charge of +1", "ligand": {"name": "nitrate", "as_a_neutral_molecule": "HNO₃", "SMILES_without_its_movable_protons,_and_with_its_donors_numbered": "[O-:1][N+]([O-:2])=[O:3]"}, "about": "An equilibrium in water at 25 °C and infinite dilution, of the sort that decides what wet etches, cleans and polishes dissolve and keep in solution. A complex here has one central atom, and is given in its lowest form found, with whatever number of bound waters that has. Ions and ligands are crossed to fill series, so many of these species would really precipitate, polymerise or react further, or form too slowly to be seen, and none of that is considered.", "series": ["Binding of NO₃⁻, to give M(II) with 1 × nitrate, at a net charge of +1", "Binding of L, with a charge of −1, to give Pd(II) with 1 × L, at a net charge of +1", "Binding of NO₃⁻, to give Pd(II) with n × nitrate, at a net charge of +2 − n"], "method": {"solvent": "There are two models of the water, both inside a continuum. The fuller one gives each solute 12 explicit outer waters, beyond any that are bound to its centre. The other has no outer waters. The continuum has no hydrogen bonds, and hydrates small or highly charged ions too weakly, so without outer waters a reaction that neutralises charge is often too favourable by many powers of ten.", "structures": "The learned potential OrbMol-v2, with a cheap continuum and corrections from DFT, searched the number of bound waters, the donors, the protons' places, the shape and the conformation. The lowest forms were then relaxed in B3LYP-D4 by PySCF, in C-PCM water with SMD's radii, with def2-SVP on H to F, def2-TZVP on heavier atoms (less the main groups' f functions), and diffuse functions on N, chalcogens and halogens. They were ranked by their free energy in ωB97M-V, the main method, less 8 kJ/mol for each bound water, which is our estimate of its gain from outer waters. The lowest was given outer waters, as were any close second and any likely form with one or two more bound waters, which may last only among outer ones. The lowest of those was then taken, by that method and the potential's vibrations, or by DFT's own where those were in doubt. It's used in every method. The model with no outer waters uses the form from which that cluster was begun, which needn't be its own lowest. Except under its clusters, a species is described below as it is with no outer waters.", "outer_waters": "The learned potential searched about 250 arrangements of the outer waters on that form, and B3LYP-D4 relaxed the whole of the likeliest cluster in which the solute keeps its protons and ligands. Its vibrations are from one-sided differences of DFT's forces, less the potential's estimate of their anharmonic error. A solute X has the chemical potential of X(H₂O)₁₂, less that of (H₂O)₁₂ at a twelfth of the liquid's concentration. One minimum so stands for the liquid's many arrangements. Bound waters may come off as it relaxes, which leaves more than 12 outer ones, and those further ones are subtracted at water's own chemical potential. The solute's conformation isn't searched again among the waters, so it may keep an inner hydrogen bond that they would really open. A free ligand, or an ion with only water's ligands, usually has the mean of two or three independent searches. Any CCSD(T) value with outer waters is ωB97M-V's, plus what CCSD(T) changes in the reaction without them, in which each proton is for this counted as H₃O⁺ less H₂O. There is none if a species has another form among the waters.", "free_energies": "All methods share the terms for nuclear motion: a rigid rotor with B3LYP-D4's unscaled harmonic vibrations, from differences of its forces, with Grimme's free-rotor entropy for modes under about 100 cm⁻¹. Small imaginary wavenumbers, which waters' nearly free turns often give, count as real. The terms include the spin's multiplicity and the symmetry number, which for a complex and its clusters is that of its donors on the nearest ideal polyhedron, halved if it's chiral and its ligand isn't. A linear complex has the whole molecule's, if that is larger. Other forms, conformers and orbital degeneracy aren't counted. Solutes are at 1 mol/L, and water is the pure liquid.", "energies": "Final energies are single points by PySCF, in the def2-TZVPD basis with density fitting, in SMD's continuum of water at 25 °C, with SMD18's radii for Br and I and at least 2 Å for each metal. Elements past Kr have def2's scalar-relativistic core potentials, and there is no other relativity, no spin–orbit coupling and no counterpoise correction. The second continuum is C-PCM, with 1.2 times the van der Waals radii (1.32 Å for H, and at least 2.4 Å for metals) and no surface tensions. The values in a vacuum are on the same structures. There most ions with two or more negative charges don't bind their last electrons, which only the basis holds in. CCSD(T) is a composite estimate of its basis limit in a vacuum, with ωB97M-V's solvation energy added: Hartree–Fock in quadruple zeta, MP2's correlation extrapolated from triple and quadruple zeta (both by PySCF), and Psi4's DLPNO-CCSD(T) less its local MP2 in triple zeta, with its normal cut-offs, but for a tight one on pairs and looser ones on triples. The bases are jun-cc-pV(n+d)Z for H, B to F and Al to Cl, cc-pwCVnZ for the d block, and aug-cc-pwCVnZ less its highest diffuse shell for the heavier p block, with core potentials from Cu on. The d block's outer cores and the heavier p block's d shells are correlated, and other cores are frozen. On 14 small reactions of ours, the local approximation was 0.014 eV (0.6% of their mean size) from canonical CCSD(T) on average, and at most 0.04 eV (3%), and bound every complex a little too weakly.", "water": "With outer waters, a water molecule's chemical potential is the step from (H₂O)₁₂ to (H₂O)₁₃, by the means of about 16 searches of each. Without them, it's that of one molecule in the continuum, at 55.34 mol/L.", "properties": "Charges, spins and Wiberg's bond orders are of ωB97M-V's orbitals in SMD, in intrinsic atomic orbitals that are built on the free atoms' Hartree–Fock orbitals. The frontier levels are that calculation's too, where the lowest empty one is often a diffuse state, and the dipole is about the centre of mass.", "tests": "Of 464 species that were searched again with twice the starts, 13 came out over 14 kJ/mol lower with outer waters, which is 2.5 powers of ten in a constant, and 13 as much higher. The largest fall was 25 kJ/mol. Of 925 searches of outer waters on ions that had several, 1 ended over 25 kJ/mol above their middle one, or the lower of two. Such a stray is left out, but wouldn't be noticed in a complex with a ligand, which nearly always has only one. In 189 reactions with no outer waters, ωB97M-V/def2-QZVPPD was 2.9 kJ/mol from the main method on average (4.2% of their free energies' mean size). In 189 reactions with no outer waters, ωB97M-V by Psi4 was 0.9 kJ/mol from the main method on average (1.3% of their free energies' mean size).", "runs": "The runs below include those on rival forms, whose warnings needn't apply to the forms that are used."}, "doubts": ["Some of these results are doubtful; see the notes after them."], "results": [{"model": "with 12 outer waters", "equation": "[Pd(H₂O)₄]²⁺ + NO₃⁻ ⇌ [Pd(NO₃)(H₂O)₃]⁺ + H₂O", "known_error": "Against 553 binding constants that were measured, or follow from measured constants, ωB97M-V's values with 12 outer waters were 2.5 powers of ten off on average (50% of their mean size), with a mean error of +1.8. The other methods' average misses were: PBE0-D3(BJ) 3.3, r²SCAN-D4 2.9, CCSD(T) 2.5 (on 131). Between like-charged cases that differ only in the ion or the ligand, the 2741 changes were off by 67% of their measured mean size, and 92% of the 1754 of a power of ten or more had the right sign. Within one oxidation state, the 2708 changes were off by 67% of their measured mean size, and 92% of the 1736 of a power of ten or more had the right sign. The check of ωB97M-V, whose marks were 2 powers of ten, 50% and 85%, was missed. For the 270 with a ligand that we class, like this one, as binding by one donor, the mean error was +0.3, with a standard deviation of 1.9. For the 137 with this case's charges, the mean error was +1.3, with a standard deviation of 2.0. For the 11 with this ion, the mean error was +0.3, with a standard deviation of 1.9. For the 27 with this ligand, the mean error was +0.6, with a standard deviation of 1.5.", "scatter": "Independent searches of one solute's outer waters scatter by about 6 kJ/mol, which here is a standard deviation of about 1.3 in the value.", "log₁₀ K of binding": {"ωB97M-V": 1.0, "PBE0-D3(BJ)": 1.4, "r²SCAN-D4": 2.3, "CCSD(T)": 2.6}, "agreement": "The 4 methods agree in sign, and span 1.6, or 160% of ωB97M-V's value. They share the structures and the model of the water, whose errors aren't in that spread."}, {"model": "with no outer waters", "equation": "[Pd(H₂O)₄]²⁺ + NO₃⁻ ⇌ [Pd(NO₃)(H₂O)₃]⁺ + H₂O", "known_error": "Against 553 binding constants that were measured, or follow from measured constants, ωB97M-V's values with no outer waters were 9.3 powers of ten off on average (185% of their mean size), with a mean error of +9.3. The other methods' average misses were: PBE0-D3(BJ) 10.0, r²SCAN-D4 10.1, LC-ωPBE-D3(BJ) 10.4, CCSD(T) 9.1 (on 188). Between like-charged cases that differ only in the ion or the ligand, the 2741 changes were off by 121% of their measured mean size, and 93% of the 1754 of a power of ten or more had the right sign. Within one oxidation state, the 2708 changes were off by 120% of their measured mean size, and 93% of the 1736 of a power of ten or more had the right sign. The check of ωB97M-V, whose marks were 2 powers of ten, 50% and 85%, was missed. For the 270 with a ligand that we class, like this one, as binding by one donor, the mean error was +6.9, with a standard deviation of 5.1. For the 137 with this case's charges, the mean error was +7.7, with a standard deviation of 4.2. For the 11 with this ion, the mean error was +6.0, with a standard deviation of 3.2. For the 27 with this ligand, the mean error was +2.0, with a standard deviation of 1.7.", "log₁₀ K of binding": {"ωB97M-V": 4.9, "PBE0-D3(BJ)": 5.4, "r²SCAN-D4": 7.4, "LC-ωPBE-D3(BJ)": 4.5, "CCSD(T)": 6.6}, "agreement": "The 5 methods agree in sign, and span 2.9, or 59% of ωB97M-V's value. They share the structures and the model of the water, whose errors aren't in that spread.", "in_another_continuum": {"ωB97M-V in C-PCM": 9.3}}], "free_energy's_parts_kJ_per_mol": {"ωB97M-V energy in a vacuum": -857.3, "ωB97M-V SMD solvation": 823.0, "B3LYP-D4 nuclear motion, with spin and symmetry": 6.1, "total with no outer waters": -28.1, "ωB97M-V change to the model with outer waters": 22.7, "total with 12 outer waters": -5.5}, "species": [{"species": "[Pd(H₂O)₄]²⁺", "spin": "singlet", "spins_tried": ["singlet"], "coordination_number": 4, "shape": "square planar", "bonds_to_the_centre": [{"donor": "H₂O", "B3LYP-D4_lengths_Å": [2.037, 2.037, 2.039, 2.039], "ωB97M-V_bond_orders": [0.34, 0.34, 0.33, 0.33]}], "ωB97M-V_charges_e": {"Pd": 1.11, "H₂O, on average": 0.22}, "most_positive_proton": {"on": "O", "ωB97M-V_charge_e": 0.457, "B3LYP-D4_bond_length_Å": 0.976}, "ωB97M-V_levels_eV": {"highest filled": -11.048, "lowest empty": -1.159}, "ωB97M-V_dipole_D": 3.67, "ωB97M-V_SMD_solvation_energy_kJ_per_mol": -980.7, "CCSD_T1_diagnostic": 0.0158, "B3LYP-D4_zero_point_energy_kJ_per_mol": 270.7, "B3LYP-D4_symmetric_stretch_of_the_bonds_to_the_centre_cm⁻¹": 446, "symmetry_number": 8, "searched": {"relaxations by the learned potential": 264, "constitutions ranked by DFT": 4, "forms that DFT began to relax": 5}, "its_clusters_with_outer_waters": [{"hydrogen_bonds_given_to_the_outer_waters": 8, "hydrogen_bonds_taken_from_them": 2, "ωB97M-V_charge_on_them_e": 0.71, "B3LYP-D4_bonds_to_the_centre_Å": {"H₂O": [2.032, 2.036, 2.036, 2.044]}, "ωB97M-V_chemical_potential_less_that_with_no_outer_waters_kJ_per_mol": -66.3}, {"hydrogen_bonds_given_to_the_outer_waters": 8, "hydrogen_bonds_taken_from_them": 2, "ωB97M-V_charge_on_them_e": 0.65, "B3LYP-D4_bonds_to_the_centre_Å": {"H₂O": [2.03, 2.038, 2.04, 2.048]}, "ωB97M-V_chemical_potential_less_that_with_no_outer_waters_kJ_per_mol": -47.0}, {"hydrogen_bonds_given_to_the_outer_waters": 8, "hydrogen_bonds_taken_from_them": 2, "ωB97M-V_charge_on_them_e": 0.74, "B3LYP-D4_bonds_to_the_centre_Å": {"H₂O": [2.034, 2.034, 2.035, 2.043]}, "ωB97M-V_chemical_potential_less_that_with_no_outer_waters_kJ_per_mol": -60.4}]}, {"species": "NO₃⁻", "spin": "singlet", "ωB97M-V_most_negative_donor's_charge_e": -0.6, "ωB97M-V_levels_eV": {"highest filled": -9.76, "lowest empty": 1.329}, "ωB97M-V_dipole_D": 0.0, "ωB97M-V_SMD_solvation_energy_kJ_per_mol": -255.6, "CCSD_T1_diagnostic": 0.0188, "B3LYP-D4_zero_point_energy_kJ_per_mol": 36.6, "symmetry_number": 6, "searched": {"relaxations by the learned potential": 132, "constitutions ranked by DFT": 1, "forms that DFT began to relax": 1}, "its_clusters_with_outer_waters": [{"hydrogen_bonds_given_to_the_outer_waters": 0, "hydrogen_bonds_taken_from_them": 5, "ωB97M-V_charge_on_them_e": -0.22, "ωB97M-V_chemical_potential_less_that_with_no_outer_waters_kJ_per_mol": 8.0}, {"hydrogen_bonds_given_to_the_outer_waters": 0, "hydrogen_bonds_taken_from_them": 5, "ωB97M-V_charge_on_them_e": -0.22, "ωB97M-V_chemical_potential_less_that_with_no_outer_waters_kJ_per_mol": 6.3}, {"hydrogen_bonds_given_to_the_outer_waters": 0, "hydrogen_bonds_taken_from_them": 6, "ωB97M-V_charge_on_them_e": -0.24, "ωB97M-V_chemical_potential_less_that_with_no_outer_waters_kJ_per_mol": 8.5}]}, {"species": "[Pd(NO₃)(H₂O)₃]⁺", "spin": "singlet", "spins_tried": ["singlet"], "coordination_number": 4, "shape": "square planar", "opposite_each_other": ["H₂O and H₂O", "H₂O and O of NO₃"], "bonds_to_the_centre": [{"donor": "O of NO₃", "B3LYP-D4_lengths_Å": [2.009], "ωB97M-V_bond_orders": [0.39]}, {"donor": "H₂O", "B3LYP-D4_lengths_Å": [2.044, 2.049, 2.053], "ωB97M-V_bond_orders": [0.33, 0.32, 0.3]}], "ωB97M-V_charges_e": {"Pd": 1.07, "NO₃": -0.69, "H₂O, on average": 0.2}, "most_positive_proton": {"on": "O", "ωB97M-V_charge_e": 0.455, "B3LYP-D4_bond_length_Å": 0.975}, "ωB97M-V_levels_eV": {"highest filled": -10.653, "lowest empty": -0.991}, "ωB97M-V_dipole_D": 17.06, "ωB97M-V_SMD_solvation_energy_kJ_per_mol": -382.5, "CCSD_T1_diagnostic": 0.0202, "B3LYP-D4_zero_point_energy_kJ_per_mol": 244.6, "symmetry_number": 2, "searched": {"relaxations by the learned potential": 528, "constitutions ranked by DFT": 18, "forms that DFT began to relax": 10}, "B3LYP-D4_harmonic_wavenumbers_cm⁻¹": "30i 26 74 86 121 168 184 204 208 227 284 323 414 438 462 625 655 699 734 782 790 799 807 839 1033 1308 1526 1587 1594 1595 3610 3692 3696 3738 3764 3764", "B3LYP-D4_atoms_Å": "Pd 0.000 0.000 0.000; O -1.192 0.773 -1.420; N -2.081 0.054 -2.060; O -2.289 -1.107 -1.711; O -2.659 0.609 -2.981; O 1.539 0.971 -0.942; O -1.525 -0.985 0.940; O 1.266 -0.673 1.470; H 2.241 1.258 -0.330; H 1.252 1.773 -1.419; H -1.205 -1.692 1.530; H -2.068 -1.416 0.247; H 1.713 0.055 1.939; H 1.979 -1.236 1.116", "its_clusters_with_outer_waters": [{"hydrogen_bonds_given_to_the_outer_waters": 5, "hydrogen_bonds_taken_from_them": 4, "ωB97M-V_charge_on_them_e": 0.4, "B3LYP-D4_bonds_to_the_centre_Å": {"O of NO₃": [2.021], "H₂O": [2.032, 2.035, 2.059]}, "ωB97M-V_chemical_potential_less_that_with_no_outer_waters_kJ_per_mol": -36.6}], "the_first_cluster's_B3LYP-D4_atoms_Å": "Pd 0.000 0.000 0.000; O -1.036 0.185 -1.725; N -1.731 -0.789 -2.228; O -1.847 -1.845 -1.609; O -2.248 -0.577 -3.325; O 1.576 0.684 -1.085; O -1.677 -0.609 1.027; O 1.059 -0.010 1.738; H 2.389 0.940 -0.531; H 1.273 1.534 -1.541; H -1.461 -0.922 1.967; H -2.107 -1.346 0.556; H 1.289 0.949 1.940; H 1.944 -0.501 1.632; O 3.633 1.363 0.366; H 3.743 0.491 0.811; H 3.132 1.907 1.010; O -2.694 2.083 0.822; H -3.168 2.363 1.620; H -2.493 1.137 0.965; O 1.628 2.554 1.957; H 1.627 3.002 2.815; H 0.898 2.968 1.421; O -0.834 -1.162 3.415; H 0.038 -0.833 3.110; H -0.699 -2.100 3.625; O -1.278 2.249 -4.106; H -1.598 1.361 -3.871; H -0.652 2.479 -3.386; O -0.364 3.505 0.383; H -0.585 4.457 0.518; H -1.197 3.003 0.561; O 0.590 2.903 -2.063; H 0.203 3.212 -1.197; H 1.227 3.584 -2.327; O -0.979 6.165 0.756; H -0.299 6.647 1.253; H -1.055 6.649 -0.081; O 2.955 -3.026 -0.537; H 3.755 -3.508 -0.798; H 2.668 -2.540 -1.351; O 3.347 -1.176 1.408; H 3.733 -1.603 2.211; H 3.260 -1.880 0.713; O 2.043 -1.561 -2.669; H 2.710 -1.385 -3.350; H 1.905 -0.701 -2.215; O 4.410 -2.354 3.651; H 3.762 -2.442 4.368; H 5.137 -1.844 4.044"}], "notes_on_the_results": {"doubts": ["[Pd(H₂O)₄]²⁺: In a cluster with outer waters: It has an imaginary wavenumber of 133i cm⁻¹, which was counted as real, so it may not be a minimum."]}, "run_times": ["a search by a learned potential (OrbMol-v2, with a cheap continuum), with single points by B3LYP-D4 in C-PCM water in PySCF, 4 runs (3 to 17 atoms): 18 to 142 s each on 8 vCPUs (AMD EPYC, Intel Xeon).", "relaxation of the likeliest forms by B3LYP-D4 in C-PCM water, in PySCF, 3 runs (3 to 13 atoms): 17 to 424 s each on 4 vCPUs (AMD EPYC).", "a search by a learned potential (OrbMol-v2, with a cheap continuum), with single points and forces by B3LYP-D4 in C-PCM water in PySCF, 3 runs (13 to 17 atoms): 104 to 268 s each on 8 vCPUs (AMD EPYC).", "vibrations by B3LYP-D4 in C-PCM water, in PySCF, 3 runs (3 to 13 atoms): 5 to 297 s each on 4 vCPUs (AMD EPYC, Intel Xeon).", "def2-TZVPD single points in PySCF, in four functionals in SMD water, and in ωB97M-V also in C-PCM and a vacuum, 9 runs (3 to 14 atoms): 11 to 349 s each on 4 vCPUs (AMD EPYC).", "a search of outer waters by a learned potential (OrbMol-v2, with a cheap continuum), 7 runs (40 to 50 atoms): 503 to 1,010 s each on 32 vCPUs (AMD EPYC, Intel Xeon).", "relaxation with outer waters by B3LYP-D4 in C-PCM water, in PySCF, 7 runs (40 to 50 atoms): 320 to 1,097 s each on 16 vCPUs (AMD EPYC, Intel Xeon).", "vibrations with outer waters by B3LYP-D4 in C-PCM water, in PySCF, 11 runs (40 to 50 atoms): 1,059 to 1,840 s each on 32 vCPUs (AMD EPYC, Intel Xeon).", "def2-TZVPD single points in PySCF, in three functionals in SMD water, 4 runs (49 to 50 atoms): 894 to 1,360 s each on 16 vCPUs (AMD EPYC, Intel Xeon).", "def2-TZVPD single points in PySCF, in three functionals in SMD water, 3 runs (40 atoms): 1,095 to 1,129 s each on 8 vCPUs (Intel Xeon).", "relaxation of the likeliest forms by B3LYP-D4 in C-PCM water, in PySCF, 2 runs (14 atoms): 187 to 414 s each on 8 vCPUs (AMD EPYC).", "vibrations by B3LYP-D4 in C-PCM water, in PySCF (14 atoms): 166 s on 16 vCPUs (Intel Xeon)."]}